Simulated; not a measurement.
{"formula": "Cu3Al", "space_group": "Fm-3m", "property": "optical response and colour of a metal", "method": {"name": "r²SCAN", "program": "dft", "known_error": "In our tests on 21 metals, its reflectance near 633 nm missed the measured one by 4 percentage points in the median, but by 19 to 28 in copper, TiN and AuAl₂, and in an earlier test by 38 in VN."}, "notes": ["The spectrum is that of independent particles, without local fields or spin–orbit coupling. The free electrons' damping isn't calculated, but taken as 0.1 eV. The transitions between bands are smeared by 0.1 eV, and their lifetimes, which would smooth peaks and dips, are left out.", "A reflectance is a flat surface's at normal incidence, and the colour is that of its mirror reflection in daylight. They and ε are means over polarisations. The film is free-standing and has that mean ε, and the sunlight is AM1.5G. The sphere is far smaller than the wavelength, and a value for a range is a mean over photon energy. The dip is the lowest clear local minimum from 390 to 750 nm, and its place is only rough.", "r²SCAN puts the filled d bands of Cu too high, so any transitions from them begin too low, in a true metal by some tenths of an eV.", "The lowest plasmon is taken as the first energy at which ε₁ rises through zero with an ε₂ under 2, or under 5 if that zero is sharp. The strongest peak of energy loss can lie far higher.", "The remaining notes are on the crystal's structure and ground state.", "A real form can lie above another if it is made at high pressure or temperature. DFT can also misrank two forms, as r²SCAN puts rutile above anatase, and hcp Co above bcc."], "values": {"unscreened_plasma_energy_of_free_electrons_eV": 9.29, "lowest_plasmon_eV": 2.46, "interband_onset_eV": null, "width_of_clear_window_above_plasmon_eV": 0.01, "reflectance_percent": {"450 nm": 35, "550 nm": 89, "633 nm": 95, "650 nm": 95}, "permittivity_at_633_nm": {"ε1": -13, "ε2": 1.3}, "dip_in_reflectance": {"wavelength_nm": 500, "reflectance_percent": 11}, "interband_ε2": {"0.5 eV": 1.6, "0.75 eV": 0.52, "1 eV": 0.27, "1.25 eV": 0.18, "1.5 eV": 0.14, "2 eV": 0.11, "3 eV": 13, "5 eV": 6.0}, "plasmonic_quality_−ε1/ε2_at_633_nm": 10, "colour_CIELAB": {"L*": 91, "a*": 5, "b*": 48, "C*": 48}, "sunlight_absorbed_by_an_opaque_piece_percent": 18, "daylight_through_a_10_nm_film_percent": 76, "absorption_of_a_small_sphere_in_water_um2_per_um3": {"400 to 700 nm": 30, "700 to 1350 nm": 0.51}, "mean_interband_ε2_from_800_to_2500_nm": 0.41}, "structure": {"cell": {"a": 5.781}, "sites": [["Cu", "4a", 0, 0, 0], ["Cu", "8c", 0.25, 0.25, 0.25], ["Al", "4b", 0.5, 0.5, 0.5]], "relaxed_in": "r²SCAN", "starting_structure": "a calculated one from the Materials Project"}, "ground_state": {"method": "r²SCAN", "program": "dft", "energy_above_hull_meV_per_atom": 17, "magnetic_order": "none"}, "notes_on_the_results": {"notes": ["With the transitions between bands, the lowest plasmon lies at 2.46 eV, where the mean ε₁ rises through zero and ε₂, with the free electrons' part, is 1.5.", "Up to 8 eV, the mean ε₂ of the transitions between bands has a local peak of 13 at 3.2 eV. It is already over 1 at 0.3 eV, the lowest energy that is looked at, so no onset is given. But it falls under 1 higher up. Counting only energies below 5 eV, it stays there longest from 0.59 eV, and that stretch ends at 2.47 eV. It stays under 1 from the plasmon up to 2.47 eV, which is a clear window of 0.01 eV, less than the transitions are smeared by.", "Between 0.5 and 5 eV, a small sphere of it in water absorbs with its most prominent peak at 2.33 eV, where its cross-section for each volume is 261 μm² per μm³ and ε is −3.5 + 0.96i. The sphere's plasmon needs ε₁ near −3.5 and a small ε₂.", "The remaining notes are on the crystal's structure and ground state.", "The crystal lies 17 meV per atom above another structure of this formula, one from the Materials Project in space group Pmmn."]}, "run_times": {"this_property": ["r²SCAN single point with independent-particle optics (4 atoms, 11×11×11 k-mesh, 17 empty bands): 63 s on 4 vCPUs (AMD EPYC)."]}}